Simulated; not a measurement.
{"formula": "Ca3Au2Ga7", "space_group": "R-3m", "property": "Bader charges", "method": {"name": "r²SCAN, with Bader's analysis of the density", "program": "our DFT code", "known_error": "In our tests on over 100 crystals, our DFT code's and VASP's mean charges of an element differed by 0.01 e in the median, and by about 0.3 e at most, in perchlorates, where our DFT code's match a calculation with all the electrons."}, "notes": ["Sites are numbered by element in the order of the structure's list, and are given only where an element's atoms differ by 0.05 e or more.", "A Bader charge is not an oxidation state: in a salt it's usually smaller, and in an alloy it also counts how the atoms share the space.", "Our own script averages the atoms' charges, and gives any maximum of the density on a bond between two like atoms of a non-metal or metalloid to those atoms.", "Electrons between the atoms, as in an electride, count as an atom's unless the density has a maximum there.", "The values leave out spin–orbit coupling."], "values": {"mean_charges_e": {"Ca": 1.34, "Au": -0.95, "Ga": -0.3}, "charges_of_unlike_sites_e": {"Ca1": 1.44, "Ca2": 1.3, "Ga1": -0.47, "Ga2": -0.28}, "mean_basin_volumes_Å3": {"Ca": 14.4, "Au": 23.9, "Ga": 20.7}}, "structure": {"cell": {"a": 5.558, "c": 26.436}, "sites": [["Ca", "3a", 0, 0, 0], ["Ca", "6c", 0, 0, 0.1433], ["Au", "6c", 0, 0, 0.338], ["Ga", "3b", 0, 0, 0.5], ["Ga", "18h", 0.1607, 0.8393, 0.2504]], "relaxed_in": "r²SCAN", "starting_structure": "a calculated one from the Alexandria database"}, "ground_state": {"method": "r²SCAN", "program": "our DFT code", "energy_above_hull_meV_per_atom": 106, "magnetic_order": "none"}, "run_times": {"this_property": ["Our DFT code, r²SCAN single point with Bader charges (12 atoms, 392 k-points): 39 s on 4 vCPUs (Intel Xeon)."]}}